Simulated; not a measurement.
{"material": "amorphous SiO₂/largely crystalline HfO₂ with an oxide layer of 75% W and 25% Lu", "family": "dipole layers between amorphous silica and largely crystalline hafnia", "design": {"dopant": "Lu", "codopant": "W", "share": 75}, "added_cations_1e14_per_cm2": {"Lu": 1.81, "W": 5.44}, "method": "Learned potentials made this structure. NEP89 quenched the two films, and PET-MAD relaxed them, and then, with every mass set to 25 u, melted the middle of the stack at 5000 K, held it at 3200 K for 4.5 ps, cooled it to 1400 K in 9 ps and then to 100 K, and relaxed it. r²SCAN at 500 eV (PAW, Γ point, dipole correction) then relaxed it for up to 12 steps, towards 0.12 eV/Å. Atoms tagged 0 stayed where the potentials put them, and those tagged 2 moved as one body. The undoped stacks' and crystalline oxides' values were calculated beforehand in the DFT code, with the same PAW files. A threshold shift is the vacuum step of a blank, which is the same stack with a layer of HfO₂, less this stack's.", "check_against_measurements": "This method missed its check: for six elements, differences between mean shifts were 0.32 V off, where 0.25 was allowed and predicting no change gives 0.44. That supports a large change's direction, and not its size. The other quantities are unchecked. No measured shift was compared for Lu. No measured shift was compared for W.", "limits": "There is no silicon channel, gate metal or fixed charge, and the layer was put at the interface by hand. The potentials have no explicit long-range electrostatics. PET-MAD's energies favour large dipoles more than r²SCAN's do, so it probably exaggerates differences between layers. The slab's free faces can set its gap. The melt's height is fixed by an assumed volume for each oxide, which the added thickness mostly repeats.", "note": "This is one small glass. Its step scatters from glass to glass by 0.6 to 1.2 V, depending on the layer, so only the mean of many is a prediction. A state's shares are as the DFT code divides it among the atoms, and another division would give other shares.", "zero_of_the_shifts": "The blank only adds HfO₂ to HfO₂, which should shift nothing, yet its vacuum step lies 0.26 ± 0.05 V from that of the stack with no layer, for an unknown cause. So the zero of these shifts is unsure by about that much, and those from the blank were mostly more negative than the measured ones. This layer's mean shift is negative from the blank and positive from the stack with no layer, so the calculation doesn't show which way it moves a threshold.", "threshold_shift_of_all_cells_V": {"mean": -0.038, "standard_error": 0.074, "cells": 126, "mean_from_the_stack_with_no_layer": 0.243}, "r2SCAN": {"vacuum_step_hafnia_less_silica_eV": -2.937, "slab_gap_eV": 2.427, "highest_filled_state_shares": {"Si": 0.03, "O": 0.92, "Hf": 0.0, "W": 0.0, "Lu": 0.04}, "lowest_empty_state_shares": {"Si": 0.0, "O": 0.4, "Hf": 0.05, "W": 0.55, "Lu": 0.0}, "threshold_shift_V": 1.397, "largest_force_left_eV_per_angstrom": 0.239, "dopants": {"Lu": {"effective_coordination_number": 4.69, "oxygen_bond_angstrom": 2.165, "share_of_its_oxygens_on_Si": 0.45, "share_of_its_oxygens_on_Hf": 0.45}, "W": {"effective_coordination_number": 4.19, "oxygen_bond_angstrom": 1.815, "share_of_its_oxygens_on_Si": 0.16, "share_of_its_oxygens_on_Hf": 0.52}}, "Si_O_Si_bridges": 43, "oxygens_on_one_Si": 10, "O_O_bonds": 0}, "structure_from_the_learned_potentials": {"cell_angstrom": [10.5, 10.5, 31.0], "elements": "Si O Si O O O O Si Si Si O Si Si O O O O O Si O O O Si Si O O Si O O Si Si O Si O O O O O Si O O Si O O O O O Si Si O O O O Si Si O O O O O O Si Si O O O O Si O Si O O O Hf Hf O Hf Hf O Hf Hf O O O O O O O O O Hf Hf Hf O O O O O O O Hf Hf Hf Hf O O O O Hf O O O Hf O O Hf O O O O O Hf O O O O O Hf O O O O Hf O Hf Hf Hf Hf O O O O O Hf O W O O O W Lu O O W O W O W O W O O O O O O O Lu O O O O O", "tags": "11111001000011011001110101010110000100111000010100101100000111001011101122211121121121111122211112121112121211111212221211212212111211111211122111111111111111111111111111111", "positions_angstrom": [[6.449, 6.668, 9.952], [5.236, 10.187, 14.836], [0.84, 3.682, 10.775], [5.761, 0.505, 12.067], [7.21, 0.352, 9.971], [4.228, 0.771, 6.213], [3.615, 0.023, 8.568], [0.048, 6.594, 10.345], [8.544, 1.323, 6.329], [1.654, 8.799, 6.834], [7.317, 7.693, 6.31], [6.32, 3.353, 6.365], [6.899, 4.034, 11.576], [7.118, 3.215, 10.176], [10.498, 6.438, 8.755], [6.744, 5.564, 11.125], [0.089, 5.124, 11.027], [3.289, 8.769, 6.664], [4.272, 9.977, 7.183], [6.868, 7.951, 10.834], [0.558, 0.66, 12.519], [8.517, 7.365, 13.281], [1.027, 1.058, 6.045], [5.712, 2.976, 9.37], [3.034, 5.487, 8.23], [4.735, 1.941, 10.194], [7.544, 6.204, 6.953], [9.306, 7.468, 10.821], [8.376, 9.32, 8.194], [4.896, 1.87, 11.823], [8.016, 2.423, 13.472], [3.107, 3.1, 7.339], [0.102, 6.146, 7.175], [7.594, 2.522, 5.781], [7.888, 10.376, 5.913], [9.767, 9.821, 14.734], [9.104, 5.886, 6.646], [1.35, 9.315, 8.375], [0.276, 0.973, 10.988], [9.77, 0.018, 10.123], [1.85, 3.294, 11.936], [2.081, 4.222, 7.875], [1.308, 1.248, 7.65], [0.946, 4.78, 6.867], [2.177, 1.953, 5.266], [10.239, 2.488, 10.688], [8.712, 1.345, 7.974], [7.273, 0.29, 11.586], [7.343, 9.203, 6.914], [6.665, 4.953, 6.373], [8.774, 0.828, 16.614], [1.139, 9.95, 5.786], [5.544, 3.34, 12.169], [3.92, 5.62, 9.582], [8.544, 0.18, 9.098], [5.803, 9.532, 7.305], [6.145, 2.661, 7.844], [0.892, 7.412, 6.525], [7.179, 6.339, 8.532], [7.963, 3.924, 12.817], [1.49, 3.749, 9.285], [9.734, 0.824, 15.358], [2.012, 0.276, 8.762], [4.918, 3.121, 5.528], [3.891, 1.65, 13.099], [10.025, 1.533, 5.684], [1.732, 0.766, 10.24], [8.168, 8.001, 11.829], [4.908, 4.361, 9.447], [3.613, 2.255, 6.039], [4.899, 6.908, 9.543], [8.09, 9.563, 12.205], [2.037, 9.71, 23.885], [9.043, 8.038, 25.015], [0.304, 5.602, 23.407], [2.062, 10.112, 20.632], [9.11, 2.664, 22.559], [9.938, 7.898, 14.548], [9.052, 4.612, 23.912], [3.776, 4.326, 20.353], [5.399, 7.409, 21.078], [7.294, 6.793, 25.143], [5.322, 0.121, 20.045], [7.026, 1.062, 22.523], [5.541, 1.646, 24.589], [5.109, 7.287, 18.916], [4.797, 4.495, 18.455], [5.163, 2.641, 20.585], [3.492, 1.478, 18.586], [7.055, 3.14, 18.721], [3.784, 0.31, 24.422], [7.285, 0.31, 24.433], [5.54, 8.046, 25.008], [3.96, 8.688, 21.415], [3.801, 3.759, 22.442], [9.31, 2.075, 14.36], [0.524, 2.428, 18.646], [3.795, 9.232, 25.725], [9.001, 1.362, 20.937], [9.044, 1.642, 24.605], [0.087, 0.036, 20.76], [2.064, 2.04, 17.177], [3.55, 0.839, 20.559], [3.804, 5.605, 23.405], [3.39, 6.157, 21.433], [2.042, 1.646, 24.587], [0.364, 3.699, 22.267], [2.032, 7.139, 23.208], [7.229, 4.4, 20.247], [5.518, 5.308, 20.891], [3.175, 5.994, 13.818], [6.998, 8.544, 21.237], [2.05, 2.748, 22.898], [5.554, 4.619, 23.902], [2.269, 2.66, 20.786], [0.282, 0.308, 24.432], [5.534, 7.138, 23.203], [3.793, 6.791, 25.146], [0.766, 8.117, 16.459], [0.289, 9.228, 25.733], [8.486, 3.875, 16.661], [7.306, 10.488, 20.729], [7.283, 9.231, 25.734], [8.985, 9.443, 20.32], [2.053, 4.616, 23.904], [0.294, 6.787, 25.152], [7.276, 3.612, 22.305], [7.308, 5.602, 23.405], [0.267, 6.19, 21.361], [7.746, 6.079, 21.458], [9.124, 3.809, 20.49], [5.542, 9.711, 23.873], [5.686, 1.699, 18.608], [3.791, 1.25, 22.584], [0.592, 4.008, 19.942], [9.152, 7.542, 21.134], [5.533, 2.699, 22.844], [2.039, 8.041, 25.014], [3.666, 6.215, 16.48], [7.672, 5.786, 18.813], [0.432, 1.169, 22.56], [9.046, 7.135, 23.207], [9.037, 9.706, 23.888], [2.138, 7.917, 21.275], [3.209, 5.718, 11.054], [4.997, 1.353, 14.93], [0.738, 1.335, 15.786], [6.634, 2.055, 14.272], [2.53, 3.881, 16.872], [0.607, 8.367, 18.191], [8.869, 2.1, 18.156], [7.381, 0.649, 18.846], [10.225, 5.035, 18.241], [8.747, 5.459, 17.333], [0.299, 8.76, 21.73], [2.467, 6.991, 12.312], [9.721, 7.515, 18.909], [5.063, 6.055, 17.604], [3.198, 1.442, 15.54], [3.033, 4.727, 15.188], [4.397, 3.728, 14.862], [1.009, 7.383, 13.48], [6.502, 6.001, 16.621], [1.349, 7.427, 10.858], [9.176, 6.629, 16.03], [1.597, 3.965, 14.514], [5.543, 1.695, 16.655], [1.782, 1.971, 13.563], [0.408, 10.104, 18.606], [3.481, 8.331, 12.326], [2.19, 4.98, 19.45], [8.116, 1.529, 12.147], [1.992, 7.784, 19.164]]}, "structure_after_r2SCAN": {"cell_angstrom": [10.5, 10.5, 31.0], "elements": "Si O Si O O O O Si Si Si O Si Si O O O O O Si O O O Si Si O O Si O O Si Si O Si O O O O O Si O O Si O O O O O Si Si O O O O Si Si O O O O O O Si Si O O O O Si O Si O O O Hf Hf O Hf Hf O Hf Hf O O O O O O O O O Hf Hf Hf O O O O O O O Hf Hf Hf Hf O O O O Hf O O O Hf O O Hf O O O O O Hf O O O O O Hf O O O O Hf O Hf Hf Hf Hf O O O O O Hf O W O O O W Lu O O W O W O W O W O O O O O O O Lu O O O O O", "tags": "11111001000011011001110101010110000100111000010100101100000111001011101122211121121121111122211112121112121211111212221211212212111211111211122111111111111111111111111111111", "positions_angstrom": [[6.436, 6.708, 9.927], [5.178, 10.357, 15.03], [0.845, 3.707, 10.766], [5.743, 0.535, 12.083], [7.2, 0.372, 9.96], [4.228, 0.771, 6.213], [3.615, 0.023, 8.568], [0.026, 6.615, 10.336], [8.544, 1.323, 6.329], [1.654, 8.799, 6.834], [7.317, 7.693, 6.31], [6.32, 3.353, 6.365], [6.882, 4.089, 11.556], [7.108, 3.261, 10.167], [10.498, 6.438, 8.755], [6.713, 5.617, 11.119], [0.126, 5.16, 11.044], [3.289, 8.769, 6.664], [4.272, 9.977, 7.183], [6.847, 7.998, 10.806], [0.567, 0.705, 12.516], [8.468, 7.416, 13.282], [1.027, 1.058, 6.045], [5.704, 3.0, 9.361], [3.034, 5.487, 8.23], [4.735, 1.968, 10.204], [7.544, 6.204, 6.953], [9.272, 7.459, 10.833], [8.376, 9.32, 8.194], [4.9, 1.91, 11.828], [8.001, 2.484, 13.436], [3.107, 3.1, 7.339], [0.102, 6.146, 7.175], [7.594, 2.522, 5.781], [7.888, 10.376, 5.913], [9.786, 9.896, 14.666], [9.104, 5.886, 6.646], [1.35, 9.315, 8.375], [0.277, 0.997, 10.98], [9.76, 0.037, 10.139], [1.867, 3.318, 11.922], [2.081, 4.222, 7.875], [1.308, 1.248, 7.65], [0.946, 4.78, 6.867], [2.177, 1.953, 5.266], [10.239, 2.518, 10.703], [8.712, 1.345, 7.974], [7.249, 0.32, 11.57], [7.343, 9.203, 6.914], [6.665, 4.953, 6.373], [8.669, 0.851, 16.507], [1.139, 9.95, 5.786], [5.542, 3.381, 12.166], [3.919, 5.652, 9.571], [8.544, 0.18, 9.098], [5.803, 9.532, 7.305], [6.145, 2.661, 7.844], [0.892, 7.412, 6.525], [7.179, 6.339, 8.532], [7.956, 3.981, 12.789], [1.489, 3.752, 9.283], [9.7, 0.886, 15.302], [2.012, 0.276, 8.762], [4.918, 3.121, 5.528], [3.91, 1.728, 13.137], [10.025, 1.533, 5.684], [1.727, 0.782, 10.236], [8.134, 8.035, 11.814], [4.892, 4.382, 9.47], [3.613, 2.255, 6.039], [4.889, 6.941, 9.511], [8.069, 9.597, 12.192], [1.862, 10.073, 23.837], [8.868, 8.402, 24.967], [0.129, 5.965, 23.359], [1.902, 10.432, 20.555], [8.927, 3.042, 22.472], [9.918, 7.968, 14.498], [8.878, 4.976, 23.864], [3.568, 4.672, 20.313], [5.255, 7.749, 21.011], [7.119, 7.157, 25.095], [5.186, 0.516, 20.055], [6.891, 1.434, 22.475], [5.366, 2.01, 24.541], [5.06, 7.579, 18.834], [4.726, 4.733, 18.479], [5.063, 3.045, 20.564], [3.374, 1.826, 18.567], [7.056, 3.417, 18.701], [3.609, 0.674, 24.374], [7.11, 0.674, 24.386], [5.366, 8.41, 24.961], [3.804, 9.02, 21.348], [3.62, 4.116, 22.4], [9.308, 2.137, 14.3], [0.365, 2.648, 18.611], [3.621, 9.596, 25.677], [8.859, 1.727, 20.837], [8.869, 2.006, 24.557], [-0.069, 0.385, 20.676], [1.974, 2.308, 17.131], [3.384, 1.158, 20.52], [3.629, 5.968, 23.357], [3.193, 6.5, 21.378], [1.868, 2.01, 24.539], [0.216, 4.047, 22.234], [1.857, 7.503, 23.16], [7.017, 4.723, 20.211], [5.319, 5.653, 20.886], [3.193, 6.18, 13.82], [6.824, 8.923, 21.216], [1.877, 3.096, 22.851], [5.379, 4.982, 23.854], [2.129, 2.958, 20.749], [0.108, 0.672, 24.384], [5.359, 7.502, 23.155], [3.618, 7.155, 25.098], [0.578, 8.231, 16.463], [0.114, 9.592, 25.686], [8.351, 3.916, 16.396], [7.156, 10.847, 20.682], [7.108, 9.595, 25.686], [8.825, 9.791, 20.266], [1.878, 4.98, 23.856], [0.119, 7.151, 25.104], [7.083, 3.982, 22.306], [7.134, 5.966, 23.357], [0.096, 6.579, 21.359], [7.527, 6.462, 21.379], [8.914, 4.23, 20.644], [5.368, 10.075, 23.825], [5.568, 2.073, 18.595], [3.624, 1.594, 22.538], [0.335, 4.26, 19.864], [8.979, 7.909, 21.096], [5.357, 3.064, 22.8], [1.865, 8.405, 24.966], [3.825, 6.376, 16.492], [7.226, 6.026, 18.629], [0.26, 1.507, 22.503], [8.871, 7.499, 23.159], [8.862, 10.069, 23.84], [1.958, 8.269, 21.234], [3.202, 5.799, 11.051], [4.967, 1.529, 14.955], [0.656, 1.468, 15.817], [6.627, 2.125, 14.27], [2.452, 4.161, 16.859], [0.406, 8.562, 18.182], [8.75, 2.246, 17.95], [7.211, 0.933, 18.77], [9.722, 5.136, 18.297], [8.382, 5.508, 17.112], [0.13, 9.134, 21.693], [2.45, 7.097, 12.253], [9.529, 7.734, 18.95], [5.201, 6.253, 17.618], [3.156, 1.67, 15.576], [3.047, 4.903, 15.154], [4.431, 3.918, 14.867], [0.983, 7.458, 13.452], [6.517, 6.048, 16.378], [1.307, 7.5, 10.831], [9.117, 6.637, 15.951], [1.666, 4.068, 14.461], [5.493, 2.046, 16.652], [1.777, 2.036, 13.556], [0.226, 10.313, 18.542], [3.432, 8.46, 12.24], [1.927, 5.252, 19.43], [8.078, 1.57, 12.129], [1.816, 8.044, 19.151]]}, "run_times": ["melt and quench of 2 cells with the learned potential PET-MAD, 64 runs (173 atoms): 2,756 to 6,761 s each on 4 vCPUs (AMD EPYC, Intel Xeon).", "r²SCAN relaxation, 127 runs (173 atoms): 136 to 1,190 s each on 16 vCPUs (AMD EPYC, Intel Xeon).", "HSE06 single point, 4 runs (173 atoms): 491 to 932 s each on 16 vCPUs (AMD EPYC, Intel Xeon)."]}